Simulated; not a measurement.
{"material": "amorphous Si₃₈H₃₅N₂₇ at 2.098 g/cm³", "nominal_atomic_percent": {"H": 35.0, "N": 27.0, "Si": 38.0}, "how_its_cells_were_made": "Learned potentials (NEPs) cooled 6 melts of about 132 atoms (starting temperature 3200 to 3600 K) at 7.6 to 29 K/ps, at the stated density. Of several coolings of each, the amorphous one of lowest energy was annealed by the learned potential PET-MAD. The amorphous ones were 1 from NEP89 and 5 from the NEP fitted to PBEsol. VASP, in r²SCAN+rVV10 without spin, then relaxed each glass's atoms at 0 K. Springs hindered gas molecules from forming while it was hot. The density is an input. So fast a quench leaves far more dangling bonds than a real film has, and the composition may really crystallise or unmix.", "cell": "Number 3 of 6. One cell's values scatter about the glass's.", "atoms_in_the_cell": {"H": 47, "N": 35, "Si": 50}, "structure": {"method": "A learned potential's quench, last relaxed in r²SCAN+rVV10 by our DFT code.", "cubic_cell_side_angstrom": 11.54, "positions_angstrom": {"H": [[6.65, 4.81, 8.15], [7.4, 2.85, 1.16], [4.19, 9.34, 8.37], [6.11, 7.83, 8.42], [5.95, 3.25, 9.46], [8.24, 6.5, 2.97], [3.65, 6.75, 7.09], [0.57, 9.96, 3.36], [3.21, 7.26, 9.47], [6.7, 1.21, 3.89], [5.74, 5.77, 9.57], [3.29, 10.32, 4.47], [8.4, 2.54, 6.16], [7.95, 6.25, 8.61], [2.28, 11.48, 0.34], [9.22, 2.5, 4.13], [11.17, 4.15, 2.98], [2.59, 8.2, 2.29], [0.68, 8.05, 9.11], [3.94, 2.37, 8.43], [5.96, 11.12, 5.48], [0.75, 2.28, 10.19], [8.82, 8.49, 8.07], [1.36, 0.94, 7.95], [1.53, 7.46, 6.16], [9.5, 10.18, 3.2], [1.06, 11.34, 5.28], [4.97, 0.33, 7.63], [6.48, 8.86, 1.34], [3.17, 4.63, 8.56], [9.55, 0.55, 5.56], [8.93, 10.39, 6.57], [7.7, 8.82, 3.19], [9.52, 5.69, 6.88], [9.11, 4.68, 4.31], [3.19, 8.96, 6.02], [4.57, 0.21, 11.49], [3.0, 11.08, 9.58], [10.43, 8.49, 4.06], [1.67, 6.0, 8.92], [5.8, 7.53, 3.11], [1.02, 7.68, 4.0], [9.63, 2.14, 1.72], [5.37, 9.04, 6.59], [8.05, 4.76, 1.77], [6.03, 2.84, 2.53], [11.37, 10.65, 7.48]], "N": [[0.67, 6.56, 11.36], [10.63, 4.07, 11.15], [4.95, 4.35, 11.49], [9.41, 6.57, 0.37], [6.46, 10.36, 9.2], [0.66, 2.14, 1.26], [9.26, 3.77, 8.55], [7.89, 8.56, 10.79], [7.42, 1.16, 8.18], [2.11, 9.0, 11.0], [4.42, 3.9, 4.37], [10.53, 6.1, 9.26], [11.07, 2.57, 6.03], [3.36, 6.75, 4.43], [5.04, 8.51, 10.69], [8.59, 1.96, 10.6], [11.08, 0.9, 3.49], [1.84, 3.03, 3.79], [10.46, 11.26, 0.97], [3.44, 6.63, 0.44], [7.82, 4.61, 10.72], [0.45, 11.13, 10.01], [1.66, 5.68, 2.41], [9.13, 10.95, 9.9], [4.83, 5.25, 2.44], [10.73, 8.93, 11.04], [3.54, 2.7, 1.73], [0.75, 5.07, 5.19], [0.37, 3.99, 7.86], [6.46, 6.5, 0.54], [4.14, 1.3, 4.72], [2.2, 0.46, 2.95], [2.58, 3.22, 6.37], [10.37, 1.37, 8.47], [2.07, 4.12, 11.47]], "Si": [[9.94, 7.68, 5.2], [7.11, 11.16, 1.11], [8.85, 0.98, 9.2], [0.65, 8.15, 10.59], [3.45, 7.89, 10.8], [0.95, 4.51, 3.52], [5.97, 4.25, 6.96], [5.44, 8.98, 9.06], [10.55, 2.91, 7.72], [10.59, 10.66, 10.88], [5.86, 1.02, 5.11], [10.69, 5.81, 10.98], [8.61, 8.94, 6.68], [6.43, 8.13, 0.09], [9.12, 3.54, 10.3], [1.96, 5.72, 0.65], [6.43, 6.08, 5.51], [6.13, 4.5, 10.22], [0.15, 0.22, 8.42], [10.79, 1.23, 1.8], [7.09, 2.18, 6.76], [3.66, 3.21, 0.06], [5.08, 10.41, 2.12], [4.67, 5.62, 4.11], [7.26, 1.73, 0.22], [3.25, 2.79, 4.86], [8.49, 6.02, 4.35], [4.91, 5.8, 0.87], [0.61, 3.15, 11.37], [3.72, 3.61, 7.63], [0.39, 5.66, 8.3], [2.15, 7.14, 3.2], [5.94, 0.41, 8.76], [9.18, 10.24, 1.76], [5.07, 1.41, 10.74], [9.32, 8.3, 0.26], [10.22, 1.64, 4.8], [3.72, 11.5, 3.64], [7.65, 10.25, 10.47], [4.75, 3.53, 2.69], [2.03, 10.71, 10.65], [6.24, 8.9, 3.53], [0.9, 3.64, 6.24], [7.96, 5.62, 0.58], [9.18, 5.5, 8.33], [0.19, 6.44, 6.08], [6.48, 8.43, 5.82], [2.03, 2.05, 2.35], [0.85, 11.35, 3.81], [3.1, 7.5, 5.94]]}}, "density": {"method": "It's an input.", "g_per_cm3": 2.1}, "pressure": {"method": "The static pressure at that density, in r²SCAN+rVV10 by our DFT code.", "known_error": "It was within 1.5 GPa of VASP's in 19 films. It depends on the quench, and isn't a prediction of a deposited film's stress.", "gpa": 0.2}, "thermal_conductivity": {"method": "Calculated by the harmonic theory of Allen and Feldman, in r²SCAN+rVV10 without spin, by our plane-wave PAW DFT code. That relaxed the cell's atoms again at its volume, to 0.003 eV/Å, and found its force constants by perturbation theory, at 500 eV and the k-point (¼, ¼, ¼). They were interpolated to 4×4×4 wavevectors, with the long-ranged forces of the Born charges. A mode's diffusivity sums its couplings to the others by the heat flux, and we gave that sum's delta function a Gaussian's standard deviation of 1.6 meV, which is four spacings of the lower half of the modes. The modes have Bose–Einstein statistics, and the structure is frozen at every temperature. Anharmonicity, the long free paths of sound waves, any electrons' heat and a film's interfaces are left out.", "known_error": "It failed its check, and can read far too low. For 17 films of silicon nitride, silicon and carbon at room temperature, it gave a median 0.7 of the measured value, and 0.4 to 1.0 for eight in ten. It told them apart no better than one constant does. Hydrogenated silicon came out at a third of the measured value, and a bulk diamond-like carbon at under a tenth. Three carbon films read 0.8 to 1.5 at room temperature, and 0.4 to 0.9 at 100 K.", "cautions": ["Some of these results are doubtful; see the notes after them."], "at_300_k_w_per_m_k": 0.686, "along_x_y_and_z_at_300_k_w_per_m_k": [0.84, 0.649, 0.57], "by_temperature_w_per_m_k": {"100 K": 0.318, "150 K": 0.453, "200 K": 0.553, "250 K": 0.628, "300 K": 0.686, "400 K": 0.767, "500 K": 0.817, "600 K": 0.85}, "notes_on_the_results": {"cautions": ["In this cell, halving or doubling the Gaussian changes the value at 100 K by 11%."]}}, "dielectric_response": {"method": "Perturbation theory in r²SCAN+rVV10 by our DFT code, on a shifted 2×2×2 mesh, with the ions' part from the harmonic modes at Γ. One soft mode can dominate that part in a cell.", "known_error": "These weren't checked against measurements, and defect levels in a quenched cell's gap can inflate them. In 16 cells the electronic constant was a median 7% above that of a method in VASP, and the static one 11%.", "electronic_dielectric_constant": 4.49, "static_dielectric_constant": 6.92, "mean_born_charges_e": {"H": -0.48, "N": -2.53, "Si": 2.22}}, "run_times": ["r²SCAN+rVV10 relaxation, perturbation theory with a field and Allen–Feldman sums in our DFT code (132 atoms): 1,656 s on 16 vCPUs (AMD EPYC)."]}